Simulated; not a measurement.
{"formula": "BaF4", "space_group": "P2_1/m", "property": "electronic permittivity and Born charges", "method": {"name": "HSE06 perturbation theory, with the ions held, on the structure from r²SCAN", "program": "dft", "known_error": "In our tests of HSE06 on 19 crystals without moments, the electronic permittivity was typically 2% from the measured one, and at worst 35% too low."}, "notes": ["The indices and the reflectance, at normal incidence, hold well below the gap and above the vibrations, and the polarisability is by Clausius and Mossotti's relation. A single permittivity is a mean over directions, and the single index and the reflectance follow from the mean electronic permittivity. The principal indices are listed lowest first, and the birefringence is their spread.", "Tensors have x along a and y in the plane of a and b, and a Born tensor is that of the atom at its site's listed position, with a row for each direction of the field. An element's sites are numbered in the structure's order.", "The structure's stability wasn't tested in HSE06.", "The remaining notes are on the crystal's structure and ground state.", "The gap of a halide in r²SCAN is typically 25 to 35% too narrow, by our tests."], "values": {"electronic_permittivity": 3.66, "refractive_index": 1.91, "principal_refractive_indices": [1.483, 1.483, 2.566], "birefringence": 1.083, "reflectance_below_the_gap": 0.098, "electronic_polarisability_Å3_per_formula_unit": 7.88, "electronic_permittivity_tensor": [[5.04, 0, 2.09], [0, 2.2, 0], [2.09, 0, 3.74]], "born_charges_e": [{"site": "Ba", "mean": 2.8, "tensor": [[2.95, 0, 0.22], [0, 2.65, 0], [0.22, 0, 2.81]]}, {"site": "F1", "mean": 0.28, "tensor": [[0.87, 0, 0.89], [0, -0.34, 0], [0.89, 0, 0.32]]}, {"site": "F2", "mean": 0.38, "tensor": [[1.05, 0, 1.02], [0, -0.33, 0], [1.02, 0, 0.42]]}, {"site": "F3", "mean": -1.73, "tensor": [[-2.42, 0, -1.06], [0, -1.0, 0], [-1.04, 0, -1.77]]}, {"site": "F4", "mean": -1.73, "tensor": [[-2.45, 0, -1.07], [0, -0.97, 0], [-1.09, 0, -1.77]]}]}, "structure": {"cell": {"a": 4.569, "b": 4.696, "c": 6.552, "beta": 92.22}, "sites": [["Ba", "2e", 0.2491, 0.25, 0.2516], ["F", "2e", 0.1072, 0.25, 0.6792], ["F", "2e", 0.3976, 0.25, 0.8244], ["F", "2e", 0.7352, 0.25, 0.4928], ["F", "2e", 0.7657, 0.25, 0.0082]], "relaxed_in": "r²SCAN", "starting_structure": "a calculated one from the Open Quantum Materials Database"}, "ground_state": {"method": "r²SCAN", "program": "dft", "energy_above_hull_meV_per_atom": 12, "magnetic_order": "none"}, "notes_on_the_results": {"notes": ["The remaining notes are on the crystal's structure and ground state.", "The crystal's structure is within 0.1 Å of space group R-3m.", "The crystal's relaxation began in space group P-1 with 10 atoms in the primitive cell, and ended within 0.03 Å of the higher symmetry of space group P2_1/m."]}, "run_times": {"this_property": ["HSE06 single point (10 atoms, 36 k-points): 8 s on 16 vCPUs (AMD EPYC).", "HSE06 DFPT permittivity and Born charges with their ground state (10 atoms, 36 k-points, further k-points of its own for the field's response): 58 s on 16 vCPUs (AMD EPYC).", "Together these used 18 vCPU-minutes."]}}